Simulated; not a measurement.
{"formula": "Y2ScAgC", "space_group": "P4/mmm", "property": "relaxed structure and formation energy", "method": {"name": "r²SCAN", "program": "dft", "known_error": "On alloys and other crystals with few anions or none in our tests, it missed measured formation enthalpies by 0.05 eV per atom and volumes by 1.5% on average. Its competing phases and elements may have used any of our builds. Put on one zero, their energies agreed within 0.13 meV per atom in nine of ten, but about one magnetic run in fifty ended in another state."}, "notes": ["A learned potential took the relaxation's first steps, and DFT finished it. No distortion of lower symmetry was looked for, except any that an order of spins or orbitals brings, so the crystal may be unstable against one.", "The hull is built from a list of measured and predicted phases of these elements, in the same method. Most of those were relaxed by a learned potential and then loosely by DFT, which in a few left the potential's cell as it was.", "In our tests the cohesive energies of 22 transition metals missed by 0.4 eV per atom on average, and a compound carries its elements' errors in proportion.", "The states at the Fermi level are averaged over about 0.1 eV.", "Our list of phases has no other structure of this formula, so none was compared."], "caution": "Some of these results are doubtful; see the notes after them.", "structure": {"cell": {"a": 4.948, "c": 4.434}, "sites": [["Y", "2e", 0, 0.5, 0.5], ["Sc", "1a", 0, 0, 0], ["Ag", "1c", 0.5, 0.5, 0], ["C", "1b", 0, 0, 0.5]], "relaxed_in": "r²SCAN", "before_relaxation": {"source": "a calculated one from the Alexandria database", "space_group": "P4/mmm", "cell": {"a": 4.971, "c": 4.436}, "sites": [["Y", "2e", 0, 0.5, 0.5], ["Sc", "1a", 0, 0, 0], ["Ag", "1c", 0.5, 0.5, 0], ["C", "1b", 0, 0, 0.5]]}}, "values": {"formation_energy_eV_per_atom": -0.367, "energy_above_hull_meV_per_atom": 62, "cohesive_energy_eV_per_atom": 4.92, "band_gap_eV": 0.0, "states_at_fermi_level_per_eV_per_atom": 0.69, "unenhanced_sommerfeld_coefficient_mJ_per_K2_per_mol_of_atoms": 1.62, "density_g_per_cm3": 5.24, "volume_Å3_per_atom": 21.71, "magnetic_order": "ferromagnetic", "kind_of_order_is_decided_in_this_method": false, "net_moment_μB_per_formula_unit": 0.72, "dimensions_of_bonding": 3, "is_polar": false, "nearest_neighbours_Å": {"Sc–C": 2.22, "Y–C": 2.47, "Y–Ag": 3.32}, "neighbours": {"Y": "2 C at 2.47 Å (180° apart), 4 Sc at 3.32 Å, 4 Ag at 3.32 Å and 4 Y at 3.50 Å", "Sc": "2 C at 2.22 Å (180° apart), 8 Y at 3.32 Å and 4 Ag at 3.50 Å", "Ag": "8 Y at 3.32 Å and 4 Sc at 3.50 Å [cuboctahedron]", "C": "2 Sc at 2.22 Å (180° apart) and 4 Y at 2.47 Å [CSc₂Y₄ octahedron]"}, "lowest_mixture_of_other_formulas": [{"formula": "YAg", "space_group": "Pm-3m", "share_of_atoms": 0.4, "formation_energy_eV_per_atom": -0.323, "structure_is_from": "the Materials Project"}, {"formula": "Sc2C", "space_group": "R-3m", "share_of_atoms": 0.3, "formation_energy_eV_per_atom": -0.579, "structure_is_by_analogy": true}, {"formula": "Y2C", "space_group": "R-3m", "share_of_atoms": 0.3, "formation_energy_eV_per_atom": -0.418, "structure_is_from": "the Materials Project"}], "energy_above_that_mixture_meV_per_atom": 62}, "notes_on_the_results": {"notes": ["The formation energy is relative to hcp Y (ferromagnetic in r²SCAN, unlike the real metal; the moments lower that metal by about 40 meV per Y atom), hcp Sc (ferromagnetic in r²SCAN, unlike the real metal; the moments lower that metal by about 40 meV per Sc atom), fcc Ag and graphite.", "The magnetic order is undecided, since no order with opposed spins was tried. DFT often gives a metal weak moments that the real one lacks, so this one's may not be real."]}, "run_times": {"relaxation_and_ground_state": ["The learned potential PET-MAD, first guess at the structure, which DFT may not use (5 atoms): 10 s on 4 vCPUs (Intel Xeon).", "r²SCAN single point, 6 runs (5 atoms): from 5 s (288 k-points, light settings) to 17 s (784 k-points, spin-polarised) on 4 vCPUs (AMD EPYC), summing to 56 s.", "r²SCAN relaxation, 2 runs (5 atoms, 4 steps): 17 s (360 k-points, spin-polarised) and 19 s (784 k-points) on 4 vCPUs (AMD EPYC).", "r²SCAN single point with band energies (5 atoms, 784 k-points, bands at 207 k-points, spin-polarised): 12 s on 16 vCPUs (AMD EPYC).", "Together these used 10 vCPU-minutes."]}}